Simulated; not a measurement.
{"formula": "Co3IrSb12", "space_group": "R-3", "property": "Mössbauer parameters", "of": {"nucleus": "193Ir"}, "method": {"name": "r²SCAN", "program": "dft", "known_error": "These runs use's own PAW data, which differ from the ground state's."}, "notes": ["Spin–orbit coupling is left out, which can move the gradients at and beside Ir and Sb. In our tests it moved some heavy elements' by next to nothing, and Bi's in Bi₂Se₃ by over half.", "The remaining notes are on the crystal's structure and ground state.", "r²SCAN puts the magnetic metals Cr, Fe and Co too low in energy beside many of their compounds, so one that has been made can seem unstable, most of all where that element is among its competing phases."], "caution": "The crystal's structure or ground state is in some doubt; see the notes after the results.", "values": {"sites": {"Ir": {"isomer_shift_mm_per_s": -0.31, "quadrupole_splitting_mm_per_s": -0.5, "Vzz_1e21_V_per_m2": -3.26, "asymmetry": 0, "Vzz_axis": "along c"}}}, "structure": {"cell": {"a": 12.934, "c": 7.879}, "sites": [["Co", "9d", 0.5, 0, 0.5], ["Ir", "3b", 0, 0, 0.5], ["Sb", "18f", 0.0065, 0.1753, 0.3245], ["Sb", "18f", 0.0583, 0.783, 0.117]], "relaxed_in": "r²SCAN", "starting_structure": "a guess, made by putting other elements into another crystal's structure, and relaxing or resizing it with learned potentials"}, "ground_state": {"method": "r²SCAN", "program": "dft", "energy_above_hull_meV_per_atom": 6, "magnetic_order": "none"}, "notes_on_the_results": {"notes": ["The parameters are for atoms at rest. Velocities are for the γ ray of 73 keV. The splitting has the sign of eQVzz, for the ground level's tabulated quadrupole moment Q of +751 mb (Stone, IAEA, INDC(NDS)-0833, 2021).", "By Löwdin's projections in the DFT code, Ir's d orbitals hold 8.17 electrons, and dxy + dx²−y² − (dxz + dyz)/2 − dz² is −0.07, with z along the axis of Vzz. These counts move charge from anions to cations, so they compare only between sites with like neighbours, and to about 0.03 electron. A positive imbalance makes Vzz more positive, but uneven p orbitals, which aren't counted, often outweigh it.", "The isomer shift is against Ir metal, from the density at the nucleus by a straight line that is fitted to the measured shifts of 7 sites. So few sites make the known error itself unsure, and five of them are complex ions, which we calculated in salts of our own choice.", "The remaining notes are on the crystal's structure and ground state.", "In r²SCAN, a gap as narrow as this crystal's is often half the real one, or less."]}, "run_times": {"this_property": ["r²SCAN single point with electric field gradients (16 atoms, 5×5×5 k-mesh): 50 s on 4 vCPUs (Intel Xeon).", "r²SCAN single point (16 atoms, 5×5×5 k-mesh): 51 s on 4 vCPUs (Intel Xeon).", "Together these used 6.7 vCPU-minutes."]}}